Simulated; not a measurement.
{"what": "The passage of one Ti atom through monolayer 1H-MoS₂ with two S vacancies, one in each face and as close as they can be, at 4% biaxial tension.", "series": ["Metals through monolayer 1H-MoS₂ with two S vacancies, one in each face and as close as they can be, at 4% biaxial tension (the metal changes)", "Ti through monolayer 1H-MoS₂ with two S vacancies, one in each face and as close as they can be, under biaxial tension (the strain changes)"], "method": "Plane-wave PAW DFT in our DFT code, with a smooth cutoff about 450 eV, Gaussian smearing of 0.01 eV, a dipole correction and a search for lower electronic states at each minimum and top. Structures, and every value that names no other method, are from r²SCAN+rVV10 on Γ alone, at its own lattice constant. The values of HSE06+rVV10, rev-vdW-DF2, RPBE are single points at those structures, and not their own minima or saddles. HSE06's rVV10 has our DFT code's own fitted damping. RPBE has no dispersion. Each value under energies includes the change that r²SCAN+rVV10 gave on a Γ-centred 3×3 k-mesh. The periodic cell is neutral, with one guest, and the sheet free-standing, with no substrate, metal film or field. Energies are static, with no zero-point or thermal terms, and with collinear spin and no spin–orbit coupling.", "search": "The learned potential PET-MAD-S 1.6 proposed the structures: it dropped the atom on up to ten spots of each face (or of one, where they're alike) and put it at 16 random places in the sheet, all within 2.5 Å of the defect's middle, and relaxed 9 ways through, of which 3 had their minima relaxed in DFT. The minima and tops given here were then relaxed in r²SCAN+rVV10, with every atom free and the cell fixed, the tops by a climbing elastic band. The atom was also dropped into the widest channel in r²SCAN+rVV10 itself. The path is the lowest over all those hops, which may be joined through copies by symmetry. Hops that looked far lower than the highest weren't climbed. No path was tried on which the atom stays behind in place of one of the sheet's, so a lower route may exist.", "lab_check": "The barriers are unchecked, as we found no measured one for a metal's passage through a known opening. Against related measurements, mostly on supported sheets or bulk crystals, r²SCAN+rVV10 missed two of our marks. Taking a top under the free atom's energy plus 0.3 eV as passable, it gave 4 of 5 reported outcomes (3 of them inferred with DFT's help), but not the only one that was blocked, Au at bilayer silica. For K on graphene it gave a binding 46% (0.46 eV) stronger, and a height just over 7% lower, than those on graphite, against marks of 25% and 7%. It met our marks on 6 bond lengths in graphene's holes (1.2% off on average; 4 are EXAFS fits of N-doped carbon powders) and on adatoms' sites and magnetism (5 of 6 right, but not Co's site).", "known_errors": "The search can miss a lower path or minimum. A second one, with other random starts and twice the effort, moved 5 of 58 random cases' barriers by over 0.1 eV: one down by 0.4 eV (53%), and four up by 8 to 14%. Another learned potential led DFT to a barrier over 0.1 eV lower in 2 of 27 (by 4 to 5%), and to such a deeper minimum in 1 of 28 (by 7% of its binding). Cells about twice as large moved 10 barriers by 0.05 eV on average (1.5% of their mean, but 45% of the smallest), and their binding energies by up to 7%, though the cases that depend most on the k-mesh weren't among them. In 4 cases VASP, on the same structures, differed by up to 0.02 eV in the barrier (at most 8%) and up to 0.13 eV in the binding energy (29% of that one).", "definitions": "A minimum counts if the guest has pulled none of the sheet's atoms from its place and lies within 3.3 Å of the defect's axis, or else only where no other was found. A landing is the lowest such one that an atom dropped from that side relaxed into, which can lie within the sheet, or at which the proposed paths stopped at over 2.1 Å from the middle on that side, if the way from there has the same top. A barrier is the path's top over that landing, so it leaves out the energy to get away again afterwards. The binding energy is the free atom's and the empty sheet's, less that of the deepest minimum that counts, which needn't lie on the path. A height is over the sheet's middle plane, as that lies about the atom. The solid metal is hcp Ti.", "empty_sheet": {"cell": "Mo27S52", "unstrained_lattice_constant_A": 3.172, "faces_are_alike": true, "widest_straight_channel_radius_to_the_nuclei_A": 1.82, "cell_moment_muB": {"r²SCAN+rVV10": 0.0, "HSE06+rVV10": 0.0, "rev-vdW-DF2": 0.0, "RPBE": 0.0}, "highest_filled_and_lowest_empty_level_from_the_upper_vacuum_eV": {"r²SCAN+rVV10": [-5.85, -5.18], "HSE06+rVV10": [-6.15, -5.05]}, "about": "This is the lowest form that was found from starts near the plain cut. One whose atoms have hopped to other sites could be lower.", "largest_move_as_the_opening_relaxed_A": 0.15}, "free_atom_moment_muB": {"r²SCAN+rVV10": 4.0, "HSE06+rVV10": 2.0, "rev-vdW-DF2": 3.47, "RPBE": 3.67}, "outcome": "In r²SCAN+rVV10 the opening holds the atom 2.5 eV more tightly than the perfect sheet does, so getting away costs more than passing.", "energies": {"barrier_from_above_eV": {"r²SCAN+rVV10": 1.94, "HSE06+rVV10": 1.73, "rev-vdW-DF2": 1.83, "RPBE": 2.09}, "binding_energy_eV": {"r²SCAN+rVV10": 5.43, "HSE06+rVV10": 5.51, "rev-vdW-DF2": 5.78, "RPBE": 5.0}, "top_over_the_free_atom_eV": {"r²SCAN+rVV10": -3.49, "HSE06+rVV10": -3.78, "rev-vdW-DF2": -3.96, "RPBE": -2.91}, "deepest_minimum_over_the_solid_metal_eV": {"r²SCAN+rVV10": -0.55}, "top_over_the_solid_metal_eV": {"r²SCAN+rVV10": 1.38}, "deepest_minimum_over_an_adatom_on_the_perfect_sheet_eV": {"r²SCAN+rVV10": -2.48, "HSE06+rVV10": -2.38, "rev-vdW-DF2": -2.87, "RPBE": -2.72}, "top_over_an_adatom_on_the_perfect_sheet_eV": {"r²SCAN+rVV10": -0.54, "HSE06+rVV10": -0.65, "rev-vdW-DF2": -1.05, "RPBE": -0.63}}, "agreement": {"barrier_from_above": "The 4 functionals span 0.36 eV (19% of r²SCAN+rVV10's value), and agree on the sign.", "binding_energy": "The 4 functionals span 0.78 eV (14% of r²SCAN+rVV10's value), and agree on the sign.", "top_over_the_free_atom": "The 4 functionals span 1.05 eV (30% of r²SCAN+rVV10's value), and agree on the sign."}, "rates": {"about": "log₁₀ of the passages a second of an atom at the upper landing, by Arrhenius's law with an assumed, and not calculated, attempt frequency of 10¹³ per second. It leaves out getting away on the far side, and the atom's leaving by easier ways.", "at_100_C": {"r²SCAN+rVV10": -13.2, "HSE06+rVV10": -10.4, "rev-vdW-DF2": -11.7, "RPBE": -15.2, "spread_in_decades": 4.9}, "at_400_C": {"r²SCAN+rVV10": -1.5, "HSE06+rVV10": 0.0, "rev-vdW-DF2": -0.7, "RPBE": -2.6, "spread_in_decades": 2.7}}, "landing_from_above": {"height_A": 1.65, "nearest_neighbours_A": {"Mo": [2.56, 2.56, 2.56]}, "guest_hirshfeld_moment_muB": 0.0, "guest_bader_charge_e": 1.13, "largest_move_of_a_sheet_atom_A": 0.19, "cell_moment_muB": {"r²SCAN+rVV10": 0.0, "HSE06+rVV10": 0.0, "rev-vdW-DF2": 0.0, "RPBE": 0.0}, "highest_filled_and_lowest_empty_level_from_the_upper_vacuum_eV": {"r²SCAN+rVV10": [-5.58, -4.78], "HSE06+rVV10": [-5.83, -4.67]}}, "top_of_the_path": {"height_A": 0.35, "nearest_neighbours_A": {"Mo": [2.18, 2.27, 2.9, 2.92], "S": [2.56, 2.83]}, "guest_hirshfeld_moment_muB": 0.29, "guest_bader_charge_e": 0.88, "largest_move_of_a_sheet_atom_A": 0.74, "cell_moment_muB": {"r²SCAN+rVV10": 0.0, "HSE06+rVV10": 0.0, "rev-vdW-DF2": 0.0, "RPBE": 0.0}, "highest_filled_and_lowest_empty_level_from_the_upper_vacuum_eV": {"r²SCAN+rVV10": [-5.8, -5.35], "HSE06+rVV10": [-6.14, -5.24]}, "energy_of_bending_the_sheet_alone_eV": 2.14}, "path": {"about": "From above to below, in r²SCAN+rVV10, without the finer mesh. Energies count from the landing from above, and the images' include the smearing's entropy.", "steps": [{"minimum_eV": 0.0, "height_A": 1.65, "nearest_neighbours_A": {"Mo": [2.56, 2.56, 2.56]}}, {"hop": "climbed", "top_eV": 1.92, "images_height_A": [1.65, 1.59, 1.17, 0.35, -0.35, -1.18, -1.59, -1.65], "images_eV": [0.0, 0.17, 1.01, 1.92, 1.92, 1.0, 0.21, 0.0], "images_cell_moment_muB": [0.0, 0.0, 0.0, 0.0, 0.0, 0.0, 0.0, 0.0]}, {"minimum_eV": 0.0, "height_A": -1.65, "nearest_neighbours_A": {"Mo": [2.56, 2.56, 2.56]}}], "crosses_this_far_from_the_axis_A": 1.0, "higher_paths_tops_eV": [2.11]}, "structures": {"about": "Cartesian positions in Å, from r²SCAN+rVV10, of the guest and of 24 of the sheet's atoms about its way.", "cell": [[14.847, 8.572, 0.0], [-14.847, 8.572, 0.0], [0.0, 0.0, 17.0]], "empty": ["Mo 3.23 -1.87 0.00", "Mo 1.52 0.88 0.00", "S 3.18 0.02 1.52", "S 3.18 0.02 -1.52", "Mo 4.91 0.96 0.00", "Mo -1.52 0.88 0.00", "Mo -3.28 3.77 0.00", "S -1.61 2.75 1.52", "S -1.61 2.75 -1.52", "Mo 0.00 3.73 0.00", "S 1.61 2.75 1.52", "S 1.61 2.75 -1.52", "S 0.00 5.67 1.51", "S 0.00 5.67 -1.51", "Mo 3.28 3.77 0.00", "Mo -3.23 -1.87 0.00", "S -1.57 -2.77 1.52", "S -1.57 -2.77 -1.52", "Mo 0.00 -1.75 0.00", "S 1.57 -2.77 1.52", "S 1.57 -2.77 -1.52", "Mo -4.91 0.96 0.00", "S -3.18 0.02 1.52", "S -3.18 0.02 -1.52"], "landing_from_above": ["Ti 0.00 0.00 1.60", "Mo 3.28 -1.90 -0.01", "Mo 1.65 0.95 -0.11", "S 3.20 0.01 1.50", "S 3.30 -0.04 -1.56", "Mo 4.93 0.95 -0.01", "Mo -1.65 0.95 -0.11", "Mo -3.29 3.80 -0.01", "S -1.61 2.76 1.50", "S -1.61 2.88 -1.56", "Mo 0.00 3.79 -0.01", "S 1.61 2.76 1.50", "S 1.61 2.88 -1.56", "S 0.00 5.70 1.52", "S 0.00 5.72 -1.50", "Mo 3.29 3.80 -0.01", "Mo -3.28 -1.90 -0.01", "S -1.59 -2.78 1.50", "S -1.69 -2.84 -1.56", "Mo 0.00 -1.91 -0.11", "S 1.59 -2.78 1.50", "S 1.69 -2.84 -1.56", "Mo -4.93 0.95 -0.01", "S -3.20 0.02 1.50", "S -3.30 -0.04 -1.56"], "top_of_the_path": ["Ti -0.10 0.99 0.37", "Mo 3.30 -1.84 -0.01", "Mo 2.13 1.20 0.00", "S 3.49 0.00 1.56", "S 3.47 0.01 -1.57", "Mo 5.11 0.92 0.00", "Mo -2.25 0.77 0.06", "Mo -3.25 3.74 0.02", "S -1.57 2.73 1.55", "S -1.52 2.67 -1.40", "Mo 0.14 3.86 0.03", "S 1.81 2.98 1.60", "S 1.78 3.00 -1.56", "S 0.05 5.75 1.53", "S 0.04 5.73 -1.51", "Mo 3.39 3.92 0.01", "Mo -3.42 -1.97 0.02", "S -1.69 -2.84 1.53", "S -1.73 -2.84 -1.54", "Mo -0.16 -1.90 -0.03", "S 1.56 -2.73 1.48", "S 1.58 -2.74 -1.52", "Mo -5.12 0.88 0.01", "S -3.63 -0.17 1.66", "S -3.57 -0.16 -1.61"]}, "run_times": ["relaxation with r²SCAN+rVV10 in our DFT code (3 atoms): 6 s on 8 vCPUs (AMD EPYC).", "starting structures, relaxed by the learned potential PET-MAD-S 1.6 (79 atoms): 63 s on 4 vCPUs (AMD EPYC).", "r²SCAN+rVV10 relaxations in our DFT code, with searches for lower electronic states, 24 runs (79 to 80 atoms): 174 to 5,751 s each on 16 vCPUs (AMD EPYC, Intel Xeon).", "a search for resting places and paths, by the learned potential PET-MAD-S 1.6 (80 atoms): 883 s on 8 vCPUs (AMD EPYC).", "r²SCAN+rVV10 climbing elastic band in our DFT code, with a search for lower electronic states at its top, 6 runs (80 atoms): 758 to 2,073 s each on 16 vCPUs (AMD EPYC, Intel Xeon).", "single points in our DFT code, with searches for lower electronic states, by r²SCAN+rVV10, rev-vdW-DF2, RPBE, 4 runs (1 to 80 atoms): 459 to 1,180 s each on 16 vCPUs (AMD EPYC).", "HSE06+rVV10 single point in our DFT code, started from r²SCAN+rVV10's, with searches for lower electronic states, 3 runs (1 to 80 atoms): 15 to 145 s each on one H100.", "single points in our DFT code, with searches for lower electronic states, by r²SCAN+rVV10 (79 atoms): 261 s on 16 vCPUs (AMD EPYC).", "r²SCAN+rVV10 single points of the free atom in our DFT code, from 2 starts of its spin, with searches for lower electronic states (1 atoms): 104 s on 8 vCPUs (AMD EPYC).", "rev-vdW-DF2 single points of the free atom in our DFT code, from 2 starts of its spin, with searches for lower electronic states (1 atoms): 72 s on 8 vCPUs (AMD EPYC).", "RPBE single points of the free atom in our DFT code, from 2 starts of its spin, with searches for lower electronic states (1 atoms): 42 s on 8 vCPUs (AMD EPYC).", "HSE06+rVV10 single points of the free atom in our DFT code, from 2 starts of its spin, with searches for lower electronic states (1 atoms): 213 s on 8 vCPUs (AMD EPYC).", "HSE06+rVV10 single point in our DFT code, started from r²SCAN+rVV10's, with searches for lower electronic states (79 atoms): 59 s on one H200.", "r²SCAN+rVV10 relaxation of the solid metal in our DFT code (2 atoms): 10 s on 8 vCPUs (AMD EPYC)."]}